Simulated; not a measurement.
{"film": "amorphous Ta₂O₅", "guest": "Au", "method": "Plane-wave PAW DFT in our DFT code, at Γ, in fixed periodic cells with one added atom of the guest. Many starts were proposed by a learned potential, and r²SCAN found every structure here, with a cutoff of 330 eV, coarse grids and a held total spin. Energies are single points at those structures, with a free spin and the program's search for lower electronic states, in r²SCAN, r²SCAN+rVV10 and PBEsol at 570 eV, and in HSE06 and DD-PBE0 at 510 eV. (The cutoffs are smooth, and the program's warnings quote their upper ends, 10% higher.) Another method may prefer another site, spin or path than r²SCAN's. DD-PBE0 is PBE0 with 1/ε∞ of exact exchange, here 0.23. A full shell with a wide gap was tested for a magnetic state only in r²SCAN. There is no spin–orbit coupling, and no thermal or zero-point term. A cell's highest filled and lowest empty Kohn–Sham levels are given where they lie at the guest, shifted for its images, which can put them outside the gap.", "cells": "The film is modelled by 6 periodic cells, with no surface, which were chosen from 8 for a low energy and a wide gap. First the learned potential PET-MAD-S 1.6 quenched them from the melt at a median rate of about 70 K/ps, with springs to keep hot anions from pairing. r²SCAN, in an earlier build of our DFT code, then aged each by keeping whichever of over 100 local disturbances lowered it, and r²SCAN+rVV10 relaxed it to zero stress. This record uses 3 of them.", "check_against_measurements": "We found no measured energy of solution or charge level to check these against. Ten ions' bonds in silica, two silicate glasses and As₂Se₃ were a mean of 3.7% from those in X-ray absorption, and mostly too long, which missed our mark of 3%. The measured ions have compensating charges nearby, which these lack, and six are in a glass of another composition.", "known_errors": "Cells scatter by a median 0.14 eV, and in 10 trials another seed's first search moved the stablest energy by a mean of 0.15 eV (each about 6% of a typical one), and at worst by 0.65 eV. In cells four times as large, 9 energies at charge +1 moved by a mean of 0.02 eV (about 1%), 16 at +2 by 0.10 eV (2%), and 10 at higher charges by 0.25 eV (5%), and at worst by 0.53 eV. About a tenth of charged sites have a potential that is centred away from the guest, and can be further off. VASP's r²SCAN, at the same structures, differed from 21 energies of solution by a mean of 0.04 eV (1.5%). A search twice as hard found a site over 0.1 eV lower for 16 of 81 charges, and ended that much higher for 3. Real films have rarer and deeper sites, and other defects, than a few small cells do, and their density may differ.", "film_alone": {"atoms_in_a_cell": {"O": 75, "Ta": 30}, "density_g_per_cm3": 7.82, "r²SCAN_permittivity_at_Γ_as_a_median_of_three_cells": {"static": 22.33, "optical": 4.35}, "gap_at_Γ_eV": {"r²SCAN": 3.74, "r²SCAN+rVV10": 3.73, "PBEsol": 3.27, "HSE06": 4.81, "DD-PBE0": 5.39}}, "definitions": "An energy of solution is that of moving one atom from its own crystal (fcc Au, relaxed in each semilocal method on a dense mesh), or from the vacuum, to the lowest site found in a cell. Any electrons go to or from the middle of that method's gap. A real contact sets another Fermi level, and each eV higher adds the charge × 1 eV, so a negative energy needn't mean that the metal dissolves. A charge is the whole cell's, and needn't be the guest's oxidation state. Its images are corrected by Kumagai and Oba's scheme. Charges from −1 to +3 were tried. A learned potential relaxed over 100 starts in a cell, in its voids and its bonds, and at each charge r²SCAN relaxed the lowest few and some others. In cell 1 r²SCAN also started from low sites found there for Sn, Ir and Ru. In cell 2 r²SCAN also started from low sites found there for Sn, Ga and V. In cell 3 r²SCAN also started from low sites found there for W, Ir and Sc. The guest replaces no atom, so a slow reaction with the film could end lower. A charge has values only if r²SCAN leaves no loose electron, hole or spin in the film in at least half of the cells, though the film's own bonds may take up or give a pair of electrons. A level under 0 or over the gap lies in a band. Two of the film's atoms count as bonded up to 0.33 Å over their covalent radii's sum, unless both are Si, Ge, B or P and they share two or more N, O or C neighbours. A bond is listed as broken or made only if their distance also changes by over 0.5 Å, and a metal's contacts with metals, Si or Ge aren't listed.", "stablest_charge_at_mid-gap": {"r²SCAN": "+1", "r²SCAN+rVV10": "+1", "PBEsol": "+1", "HSE06": "+1", "DD-PBE0": "+1"}, "its_mean_energy_of_solution_eV": {"from_its_crystal": {"r²SCAN": 1.27, "r²SCAN+rVV10": 1.15, "PBEsol": 1.38}, "from_the_free_atom": {"r²SCAN": -2.16, "r²SCAN+rVV10": -2.67, "PBEsol": -2.36, "HSE06": -1.74, "DD-PBE0": -1.73}}, "references'_moments_μB": {"the_free_atom": 1.0}, "mean_charge_levels_over_the_valence_edge_eV": {"r²SCAN": {"+3/+1": 1.05, "+1/−1": 2.74}, "r²SCAN+rVV10": {"+3/+1": 1.05, "+1/−1": 2.73}, "PBEsol": {"+3/+1": 0.93, "+1/−1": 2.44}, "HSE06": {"+3/+1": 1.72, "+1/−1": 3.59}, "DD-PBE0": {"+3/+1": 2.0, "+1/−1": 3.87}}, "methods_agree_on": {"the_stablest_charge": true, "the_sign_from_its_crystal": true, "the_sign_from_the_free_atom": true}, "by_charge": {"−1": {"mean_from_its_crystal_eV": {"r²SCAN": 3.01, "r²SCAN+rVV10": 2.87, "PBEsol": 2.99}, "mean_from_the_free_atom_eV": {"r²SCAN": -0.42, "r²SCAN+rVV10": -0.95, "PBEsol": -0.74, "HSE06": 0.64, "DD-PBE0": 0.61}, "r²SCAN_lowest_sites": {"cell 1": {"from_its_crystal_eV": 3.11, "charge_correction_in_that_eV": 0.07, "film's_bonds_changed": {"broken": {"Ta–O": 4}, "made": {"Ta–O": 4}}, "neighbours_Å": "O 2.52, Ta 2.66, Ta 2.73", "guest's_Bader_charge_e": -0.35, "cell's_moment_μB": 0, "highest_filled_level": {"over_the_film's_valence_edge_eV": 1.65, "share_on_the_guest": 0.45}, "atoms_within_3.6_Å_of_the_guest_xyz": "O 1.70 1.78 0.54; Ta -1.29 -1.10 -2.05; Ta 0.08 -2.70 0.42; O 0.69 -1.91 2.04; O 1.24 -2.37 -1.23; O -1.59 2.32 0.94; O -0.40 0.37 -2.93; O -1.29 -2.62 -0.98; O 0.49 1.16 2.82; O -2.38 0.06 1.97; O -0.47 2.73 -1.50; O -2.87 -0.12 -1.55; Ta -1.27 1.66 2.64; O 2.05 1.68 -2.17; O 2.78 -0.22 2.18"}, "cell 2": {"from_its_crystal_eV": 3.17, "charge_correction_in_that_eV": 0.1, "film's_bonds_changed": "none", "neighbours_Å": "O 2.48, Ta 2.70, Ta 2.80", "guest's_Bader_charge_e": -0.32, "cell's_moment_μB": 0, "highest_filled_level": {"over_the_film's_valence_edge_eV": 1.79, "share_on_the_guest": 0.39}, "atoms_within_3.6_Å_of_the_guest_xyz": "O -0.46 -2.29 -0.84; O 1.06 -1.37 1.98; Ta 0.93 2.53 0.08; O -1.18 2.47 0.00; Ta 2.59 -0.26 1.04; Ta 1.17 -1.99 -1.77; O 0.99 -0.39 -2.74; O -1.72 0.79 2.28; O 2.23 1.54 1.28; O 1.92 1.84 -1.43; O 2.56 -1.74 -0.34; O -1.18 1.50 -2.46; O -1.63 -1.13 -2.82; O 0.28 2.93 1.95; O -3.22 -1.45 -0.54"}, "cell 3": {"from_its_crystal_eV": 2.75, "charge_correction_in_that_eV": 0.1, "film's_bonds_changed": {"made": {"Ta–O": 1}}, "neighbours_Å": "O 2.14, Ta 2.61, Ta 2.64", "guest's_Bader_charge_e": -0.31, "cell's_moment_μB": 0, "highest_filled_level": {"over_the_film's_valence_edge_eV": 1.26, "share_on_the_guest": 0.36}, "atoms_within_3.6_Å_of_the_guest_xyz": "O -0.44 0.18 2.09; Ta 0.32 0.76 -2.48; Ta 1.25 -2.06 -1.07; O 0.35 2.40 -1.49; O 2.43 -1.65 0.39; O -0.01 -3.05 0.07; O 1.34 -0.84 -2.62; O -1.47 0.23 -2.70; O -3.18 -0.64 -1.04; Ta 1.10 0.93 3.18; O -2.49 2.37 -0.99"}}}, "0": {"mean_from_its_crystal_eV": {"r²SCAN": 2.85, "r²SCAN+rVV10": 2.72, "PBEsol": 2.92}, "mean_from_the_free_atom_eV": {"r²SCAN": -0.58, "r²SCAN+rVV10": -1.1, "PBEsol": -0.81, "HSE06": 0.21, "DD-PBE0": 0.18}, "r²SCAN_lowest_sites": {"cell 1": {"from_its_crystal_eV": 2.89, "film's_bonds_changed": {"broken": {"Ta–O": 4}, "made": {"Ta–O": 5}}, "neighbours_Å": "O 2.39, Ta 2.83, Ta 2.93", "guest's_Bader_charge_e": 0.11, "cell's_moment_μB": 1.0, "guest's_Hirshfeld_moment_μB": 0.4, "highest_filled_level": {"over_the_film's_valence_edge_eV": 2.03, "share_on_the_guest": 0.4}, "lowest_empty_level": {"over_the_film's_valence_edge_eV": 2.7, "share_on_the_guest": 0.39}, "atoms_within_3.6_Å_of_the_guest_xyz": "O 1.71 1.60 0.49; O -1.49 2.09 0.88; Ta -1.21 -1.41 -2.13; O 0.83 -2.36 -1.39; O 0.73 -2.00 1.92; O -0.28 0.11 -2.86; O -1.55 -2.39 -0.58; Ta 0.05 -2.89 0.47; O -0.43 2.50 -1.51; O -2.29 -0.17 1.90; O 0.54 0.97 2.82; Ta -1.22 1.45 2.60; O -2.72 -0.22 -1.72; O 2.10 1.48 -2.22; O 2.82 -0.41 2.12"}, "cell 2": {"from_its_crystal_eV": 2.89, "film's_bonds_changed": "none", "neighbours_Å": "O 2.42, O 2.46, Ta 2.83", "guest's_Bader_charge_e": 0.12, "cell's_moment_μB": 1.0, "guest's_Hirshfeld_moment_μB": 0.39, "highest_filled_level": {"over_the_film's_valence_edge_eV": 1.97, "share_on_the_guest": 0.39}, "lowest_empty_level": {"over_the_film's_valence_edge_eV": 2.62, "share_on_the_guest": 0.38}, "atoms_within_3.6_Å_of_the_guest_xyz": "O -0.25 -2.22 -0.94; O 1.17 -1.31 1.73; O -0.98 2.46 -0.12; O -1.54 0.80 2.15; Ta 1.11 2.60 -0.02; O 2.30 1.48 1.16; O 1.12 -0.41 -2.75; Ta 2.85 -0.27 0.93; O 2.01 1.78 -1.50; Ta 1.36 -2.06 -1.92; O -1.00 1.50 -2.57; O 2.72 -1.66 -0.48; O -3.00 -1.43 -0.63; O -1.46 -1.14 -2.95; O 0.45 2.98 1.85"}, "cell 3": {"from_its_crystal_eV": 2.77, "film's_bonds_changed": "none", "neighbours_Å": "O 2.52, Ta 2.91", "guest's_Bader_charge_e": 0.01, "cell's_moment_μB": 1.0, "guest's_Hirshfeld_moment_μB": 0.47, "highest_filled_level": {"over_the_film's_valence_edge_eV": 1.78, "share_on_the_guest": 0.46}, "lowest_empty_level": {"over_the_film's_valence_edge_eV": 2.53, "share_on_the_guest": 0.47}, "atoms_within_3.6_Å_of_the_guest_xyz": "O 0.88 -1.66 -1.67; O -2.14 1.67 -0.35; O 2.56 -1.14 0.18; O 2.02 2.02 0.05; Ta -0.07 1.03 2.72; O -1.48 0.11 -2.52; O -0.25 -0.84 2.86; O -0.38 2.70 1.48; Ta 2.92 0.46 0.99; O -2.03 -2.17 1.13; O 1.77 1.19 2.41; Ta 1.56 -2.87 -0.39; O -3.23 -0.63 -0.70; O 0.93 -2.95 1.42; Ta -0.50 -1.39 -3.11; O -2.06 1.27 2.48; O -1.53 -2.56 -1.83; Ta -0.72 -2.64 2.30"}}}, "+1": {"mean_from_its_crystal_eV": {"r²SCAN": 1.27, "r²SCAN+rVV10": 1.15, "PBEsol": 1.38}, "mean_from_the_free_atom_eV": {"r²SCAN": -2.16, "r²SCAN+rVV10": -2.67, "PBEsol": -2.36, "HSE06": -1.74, "DD-PBE0": -1.73}, "r²SCAN_lowest_sites": {"cell 1": {"from_its_crystal_eV": 1.14, "charge_correction_in_that_eV": -0.02, "film's_bonds_changed": {"broken": {"Ta–O": 4}, "made": {"Ta–O": 5}}, "neighbours_Å": "O 2.00, O 2.00", "guest's_Bader_charge_e": 0.51, "cell's_moment_μB": 0, "highest_filled_level": {"over_the_film's_valence_edge_eV": 0.55, "share_on_the_guest": 0.6}, "atoms_within_3.6_Å_of_the_guest_xyz": "O 1.95 0.03 -0.44; O -1.91 -0.19 0.57; O -0.65 -2.75 0.20; O -1.97 2.14 -0.78; O 1.09 1.92 -2.13; Ta 2.68 1.17 0.91; Ta -1.93 -2.02 1.37; O 1.45 2.41 1.39; O -0.10 -1.59 2.71; O 2.37 -0.18 2.28; O 1.93 -2.51 -0.98; Ta -0.69 2.36 -2.29; O 1.35 -0.95 -3.11; O -1.74 0.76 -2.98; Ta -3.27 1.38 0.26"}, "cell 2": {"from_its_crystal_eV": 1.25, "charge_correction_in_that_eV": 0.03, "film's_bonds_changed": "none", "neighbours_Å": "O 2.00, O 2.03", "guest's_Bader_charge_e": 0.54, "cell's_moment_μB": 0, "highest_filled_level": {"over_the_film's_valence_edge_eV": 0.29, "share_on_the_guest": 0.58}, "atoms_within_3.6_Å_of_the_guest_xyz": "O 0.64 1.23 1.45; O -1.09 -0.99 -1.40; Ta -2.71 -0.02 -0.82; O -2.67 0.02 1.14; O 1.72 -1.79 -1.66; O -2.12 1.60 -1.44; O 1.07 2.82 -0.84; O 0.57 -2.73 1.47; O -0.68 -0.29 3.21; O 3.04 -0.91 0.91; Ta 0.39 3.19 0.98; Ta 0.01 -2.33 -2.53"}, "cell 3": {"from_its_crystal_eV": 1.41, "charge_correction_in_that_eV": 0.04, "film's_bonds_changed": "none", "neighbours_Å": "O 2.04, O 2.05", "guest's_Bader_charge_e": 0.52, "cell's_moment_μB": 0, "highest_filled_level": {"over_the_film's_valence_edge_eV": 0.38, "share_on_the_guest": 0.61}, "atoms_within_3.6_Å_of_the_guest_xyz": "O 0.46 0.58 -1.90; O -0.44 -0.24 1.99; Ta -1.40 1.45 2.16; O 2.04 -1.29 1.78; O -2.52 1.48 0.72; O -0.04 2.58 1.59; O -2.25 0.80 -1.92; O 2.04 2.29 -0.59; O 2.99 -0.38 -0.85; O 1.55 -2.62 -1.08; Ta 2.48 0.93 -1.94; Ta -0.97 0.23 -3.21; O -1.40 -2.66 -1.97"}}}, "+2": {"mean_from_its_crystal_eV": {"r²SCAN": 2.29, "r²SCAN+rVV10": 2.16, "PBEsol": 2.46}, "mean_from_the_free_atom_eV": {"r²SCAN": -1.14, "r²SCAN+rVV10": -1.66, "PBEsol": -1.27, "HSE06": -0.78, "DD-PBE0": -0.78}, "r²SCAN_lowest_sites": {"cell 1": {"from_its_crystal_eV": 2.17, "charge_correction_in_that_eV": 0.2, "film's_bonds_changed": "none", "neighbours_Å": "O 2.12, O 2.16, O 2.21, O 2.37", "guest's_Bader_charge_e": 0.97, "cell's_moment_μB": 1.0, "guest's_Hirshfeld_moment_μB": 0.52, "highest_filled_level": {"over_the_film's_valence_edge_eV": 0.53, "share_on_the_guest": 0.42}, "lowest_empty_level": {"over_the_film's_valence_edge_eV": 1.67, "share_on_the_guest": 0.5}, "atoms_within_3.6_Å_of_the_guest_xyz": "O -1.17 0.47 1.70; O -1.01 1.40 -1.29; O 1.69 -0.55 -1.31; O 0.33 -1.69 1.63; O 2.51 0.59 1.05; Ta -1.30 -1.34 2.63; O 1.73 2.66 -0.75; Ta -0.04 3.14 -0.89; O -1.17 3.00 0.77; O -3.34 0.86 0.25; O -1.54 -3.02 -0.94; O -0.15 -1.85 -2.99; O -2.55 -0.53 -2.37"}, "cell 2": {"from_its_crystal_eV": 2.23, "charge_correction_in_that_eV": 0.17, "film's_bonds_changed": "none", "neighbours_Å": "O 2.10, O 2.11, O 2.27, O 2.31", "guest's_Bader_charge_e": 0.99, "cell's_moment_μB": 1.0, "guest's_Hirshfeld_moment_μB": 0.53, "highest_filled_level": {"over_the_film's_valence_edge_eV": 0.35, "share_on_the_guest": 0.41}, "lowest_empty_level": {"over_the_film's_valence_edge_eV": 1.44, "share_on_the_guest": 0.5}, "atoms_within_3.6_Å_of_the_guest_xyz": "O -0.49 1.46 1.42; O 0.68 -1.37 -1.45; O 1.96 -0.57 1.00; O -1.92 -0.57 -1.14; O -0.46 -2.48 1.58; O 0.05 3.06 -0.79; Ta 1.56 -2.24 1.74; Ta -1.06 -2.00 -2.45; O 2.81 1.91 0.35"}, "cell 3": {"from_its_crystal_eV": 2.47, "charge_correction_in_that_eV": 0.17, "film's_bonds_changed": "none", "neighbours_Å": "O 2.06, O 2.08, O 2.26, O 2.35", "guest's_Bader_charge_e": 0.88, "cell's_moment_μB": 1.0, "guest's_Hirshfeld_moment_μB": 0.48, "highest_filled_level": {"over_the_film's_valence_edge_eV": 0.7, "share_on_the_guest": 0.39}, "lowest_empty_level": {"over_the_film's_valence_edge_eV": 1.73, "share_on_the_guest": 0.46}, "atoms_within_3.6_Å_of_the_guest_xyz": "O 1.43 -1.41 -0.43; O -1.86 0.86 0.35; O 0.73 -0.66 2.04; O 0.39 0.39 -2.28; O -1.78 -1.67 1.39; Ta -2.91 -0.90 0.13; Ta 2.73 -0.96 1.04; O 2.99 0.40 -0.63; O -2.25 -1.62 -1.42; Ta 2.13 -0.70 -2.26; Ta -1.83 2.67 -0.53; O -0.28 2.76 -1.77; O -0.60 3.23 0.88; Ta -0.45 -2.25 2.62; O -2.44 1.56 -2.06"}}}, "+3": {"mean_from_its_crystal_eV": {"r²SCAN": 2.91, "r²SCAN+rVV10": 2.78, "PBEsol": 2.8}, "mean_from_the_free_atom_eV": {"r²SCAN": -0.52, "r²SCAN+rVV10": -1.04, "PBEsol": -0.93, "HSE06": -0.36, "DD-PBE0": -0.33}, "r²SCAN_lowest_sites": {"cell 1": {"from_its_crystal_eV": 2.81, "charge_correction_in_that_eV": 0.5, "film's_bonds_changed": "none", "neighbours_Å": "O 1.92, O 2.02, O 2.02, O 2.04", "guest's_Bader_charge_e": 1.23, "cell's_moment_μB": 0, "lowest_empty_level": {"over_the_film's_valence_edge_eV": 1.92, "share_on_the_guest": 0.38}, "atoms_within_3.6_Å_of_the_guest_xyz": "O 0.72 1.41 1.09; O -0.41 -1.54 -1.23; O -0.41 1.57 -1.21; O 0.27 -0.93 1.80; O -1.88 0.49 2.13; O 2.10 -2.05 -0.19; O 2.18 1.53 -1.32; Ta -1.75 -1.43 2.13; Ta 1.18 2.89 -0.31; O -2.46 -0.05 -1.99; Ta 1.32 0.65 2.82; Ta 1.40 -2.18 -1.91; Ta -2.14 1.88 -2.15; O 2.08 -0.75 -2.80; O -1.17 -3.12 1.32"}, "cell 2": {"from_its_crystal_eV": 3.17, "charge_correction_in_that_eV": 0.43, "film's_bonds_changed": "none", "neighbours_Å": "O 1.96, O 1.97, O 2.03, O 2.04", "guest's_Bader_charge_e": 1.21, "cell's_moment_μB": 0, "lowest_empty_level": {"over_the_film's_valence_edge_eV": 2.14, "share_on_the_guest": 0.4}, "atoms_within_3.6_Å_of_the_guest_xyz": "O -0.78 -1.54 0.93; O 0.93 -1.20 -1.25; O 1.22 1.32 -0.93; O -1.44 1.00 1.04; Ta -2.47 -0.57 1.62; O 1.44 2.24 1.48; O -0.90 2.50 -1.57; Ta 0.44 -3.07 -0.08; Ta 1.97 -0.02 -2.43; O -1.70 0.20 -2.70; O 2.10 -2.37 0.67; Ta 0.90 3.15 -0.39; O -3.13 -1.33 -0.26; O -0.78 -2.96 -1.54; Ta -2.33 2.72 -0.09"}, "cell 3": {"from_its_crystal_eV": 2.74, "charge_correction_in_that_eV": 0.45, "film's_bonds_changed": {"made": {"Ta–O": 1}}, "neighbours_Å": "O 1.95, O 1.96, O 2.01, O 2.01", "guest's_Bader_charge_e": 1.2, "cell's_moment_μB": 0, "highest_filled_level": {"over_the_film's_valence_edge_eV": -0.36, "share_on_the_guest": 0.11}, "lowest_empty_level": {"over_the_film's_valence_edge_eV": 2.44, "share_on_the_guest": 0.38}, "atoms_within_3.6_Å_of_the_guest_xyz": "O 0.71 -0.06 -1.82; O -1.63 0.25 -1.06; O 1.55 -0.46 1.19; O -1.05 -0.26 1.69; Ta 0.43 -1.77 2.24; Ta -2.72 0.53 0.92; O -0.50 -2.75 0.97; O -0.12 2.92 1.04; Ta -0.97 -0.24 -2.97; O 1.06 -2.87 -1.36; O -1.30 -2.27 -2.31; O 3.33 0.59 -1.16"}}}}, "doubts": ["Some of these results are doubtful; see the notes after them."], "notes_on_the_results": {"doubts": ["At charge −1 in cell 1, the film ends 0.21 eV lower in r²SCAN once the guest is taken out again, and that gain isn't counted.", "At charge 0 in cell 1, the film ends 0.21 eV lower in r²SCAN once the guest is taken out again, and that gain isn't counted.", "At charge +1 in cell 1, the film ends 0.21 eV lower in r²SCAN once the guest is taken out again, and that gain isn't counted."]}, "run_times": ["the guest's starting places, by geometry alone, 3 runs: 5 to 7 s each on 4 vCPUs (AMD EPYC 9755).", "relaxations with a learned potential, and not DFT, 30 runs (106 atoms): 4 to 18 s each on one shared H100.", "relaxations at each charge, in r²SCAN at the searches' cutoff, in our DFT code, 3 runs (106 atoms): 109 to 150 s each on one H100.", "relaxations at each charge, in r²SCAN at the searches' cutoff, in our DFT code, 16 runs (106 atoms): 182 to 885 s each on 4 vCPUs (AMD EPYC 9755).", "single points in r²SCAN, then r²SCAN+rVV10, then PBEsol, with the search for lower states, in our DFT code, 18 runs (105 to 106 atoms): 105 to 626 s each on 8 vCPUs (AMD EPYC, AMD EPYC 9755).", "single points in HSE06, then DD-PBE0, with the search for lower states, in our DFT code, 3 runs (105 atoms): 15 to 18 s each on one H200.", "relaxations of the film with the guest taken out, in r²SCAN at the searches' cutoff, in our DFT code, 3 runs (105 atoms): 235 to 344 s each on 4 vCPUs (AMD EPYC 9755).", "single points in r²SCAN, with the search for lower states, in our DFT code (105 atoms): 408 s on 8 vCPUs (AMD EPYC 9755).", "single points in HSE06, then DD-PBE0, with the search for lower states, in our DFT code, 15 runs (106 atoms): 17 to 43 s each on one H100.", "the free atom in r²SCAN, in our DFT code (1 atoms): 26 s on 8 vCPUs (AMD EPYC).", "the free atom in r²SCAN+rVV10, in our DFT code (1 atoms): 33 s on 8 vCPUs (AMD EPYC).", "the free atom in PBEsol, in our DFT code (1 atoms): 16 s on 8 vCPUs (AMD EPYC).", "the free atom in HSE06, in our DFT code (1 atoms): 22 s on 8 vCPUs (AMD EPYC).", "the free atom in DD-PBE0, in our DFT code (1 atoms): 39 s on 8 vCPUs (AMD EPYC 9755).", "the guest's own crystal, relaxed in r²SCAN, in our DFT code (1 atoms): 10 s on 8 vCPUs (AMD EPYC).", "the guest's own crystal, relaxed in r²SCAN+rVV10, in our DFT code (1 atoms): 11 s on 8 vCPUs (AMD EPYC).", "the guest's own crystal, relaxed in PBEsol, in our DFT code (1 atoms): 8 s on 8 vCPUs (AMD EPYC)."]}